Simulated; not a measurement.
{"formula": "CeBr2Cl2", "space_group": "P2/c", "property": "Bader charges", "method": {"name": "r²SCAN+rVV10, with Bader's analysis of the density", "program": "our DFT code", "known_error": "In our tests on over 100 crystals, our DFT code's and VASP's mean charges of an element differed by 0.01 e in the median, and by about 0.3 e at most, in perchlorates, where our DFT code's match a calculation with all the electrons."}, "notes": ["A Bader charge is not an oxidation state: in a salt it's usually smaller, and in an alloy it also counts how the atoms share the space.", "Our own script averages the atoms' charges, and gives any maximum of the density on a bond between two like atoms of a non-metal or metalloid to those atoms.", "The remaining notes are on the crystal's structure and ground state.", "The gap of a halide in r²SCAN+rVV10 is typically 25 to 35% too narrow, by our tests."], "values": {"mean_charges_e": {"Ce": 2.12, "Br": -0.45, "Cl": -0.61}, "mean_basin_volumes_Å3": {"Ce": 18.4, "Br": 39.8, "Cl": 32.7}}, "structure": {"cell": {"a": 6.612, "b": 7.768, "c": 6.816, "beta": 109.66}, "sites": [["Ce", "2e", 0, 0.1583, 0.25], ["Br", "4g", 0.2658, 0.3811, 0.5024], ["Cl", "4g", 0.2328, 0.1048, 0.9965]], "relaxed_in": "r²SCAN+rVV10", "starting_structure": "a calculated one, made by putting other elements into a structure from the Materials Project or the Crystallography Open Database and relaxing it with the learned potential PET-OMat"}, "ground_state": {"method": "r²SCAN+rVV10", "program": "our DFT code", "energy_above_hull_meV_per_atom": 92, "magnetic_order": "none"}, "run_times": {"this_property": ["Our DFT code, r²SCAN+rVV10 single point with Bader charges (10 atoms, 120 k-points): 35 s on 16 vCPUs (Intel Xeon)."]}}